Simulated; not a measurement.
{"formula": "KAgLaCl5", "space_group": "C2/c", "property": "refractive index and optical absorption", "method": {"name": "r²SCAN+rVV10 by independent particles, moved to HSE06's gap, without excitons, local fields, phonons or spin–orbit coupling", "program": "dft", "known_error": "In our tests on 54 crystals with direct gaps over 1.2 eV, it missed the refractive index measured below the gap by 3% on average, while Abbe numbers were about a quarter too high, and absorption near the edge was often only half the measured."}, "notes": ["r²SCAN+rVV10 misplaces the f levels of La, so the transitions from or to them are unreliable.", "The onsets rest on HSE06's gap, which is too narrow in such halides, and leave out excitons, which lower a real edge and so take back part of that error. In our tests on five, that gap lay from 1.5 eV under the measured edge of absorption to 0.3 above it.", "The remaining notes are on the crystal's structure and ground state.", "r²SCAN+rVV10 puts Cu's and Ag's filled d levels too high, so such a compound's gap is typically 1 to 2 eV too narrow, and can close."], "structure": {"cell": {"a": 8.555, "b": 12.234, "c": 9.788, "beta": 106.93}, "sites": [["K", "4e", 0, 0.3735, 0.25], ["Ag", "4e", 0, 0.6697, 0.25], ["La", "4a", 0, 0, 0], ["Cl", "4e", 0, 0.1121, 0.25], ["Cl", "8f", 0.1421, 0.1899, 0.6299], ["Cl", "8f", 0.1785, 0.4318, 0.9685]], "relaxed_in": "r²SCAN+rVV10", "starting_structure": "a calculated one from the Alexandria database"}, "values": {"refractive_index_at_long_wavelengths": 1.72, "electronic_permittivity": 2.95, "refractive_index_at_589_nm": 1.75, "refractive_index_at_589_nm_by_polarisation": {"at 28° from c": 1.72, "at 45° from a": 1.76, "along b": 1.76}, "birefringence_at_long_wavelengths": 0.037, "birefringence_at_589_nm": 0.042, "abbe_number": 34, "onset_of_direct_absorption_at_1_per_μm_eV": 5.09, "onset_above_band_gap_eV": 0.05, "onset_of_direct_absorption_at_10_per_μm_eV": 5.29, "direct_absorption_at_589_nm_per_μm": 0, "efficiency_of_an_ideal_solar_cell_0.5_μm_thick_by_direct_absorption_percent": 0.0}, "ground_state": {"method": "r²SCAN+rVV10", "program": "dft", "energy_above_hull_meV_per_atom": 115, "magnetic_order": "none"}, "notes_on_the_results": {"notes": ["Every transition is moved up by 1.00 eV, which makes the least direct gap 5.04 eV, as in HSE06. That is also its band gap.", "The transition across r²SCAN+rVV10's least direct gap, at Γ, is weak: its Kane energy 2|p|²/m is 0.37 eV, as a mean over polarisations. That is summed over the 2 transitions within about 0.03 eV of the lowest. The first transition at that point whose mean Kane energy is 1 eV or more lies 1.84 eV higher.", "Some polarisation reaches 1 per μm at 5.05 eV, and at 5.16 eV all of them do, a spread of 0.10 eV. The first polarisation lies nearly perpendicular to the bc plane and the last along b, 90° apart.", "Up to 12 eV, the mean ε₂, smoothed by 0.1 eV, has peaks of 1.7 at 6.0 eV, 3.3 at 8.4 eV, 3.5 at 9.6 eV and 3.3 at 10.5 eV."]}, "run_times": {"this_property": ["HSE06 single point with band energies (16 atoms, 12 k-points, bands at 5 k-points): 15 s on 16 vCPUs (Intel Xeon).", "r²SCAN+rVV10 single point with independent-particle optics (16 atoms, 45 k-points, 184 bands, k·p interpolation between the k-points): 64 s on 16 vCPUs (Intel Xeon).", "r²SCAN+rVV10 single point with independent-particle optics (16 atoms, 45 k-points, 1 k-point for the optics, 66 empty bands): 28 s on 16 vCPUs (Intel Xeon).", "Together these used 29 vCPU-minutes."]}}